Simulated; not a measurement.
{"formula": "La3NbN4", "space_group": "Pmn2_1", "property": "relaxed structure and formation energy", "method": {"name": "r²SCAN", "program": "dft", "known_error": "On compounds other than oxides and halides in our tests, it missed measured formation enthalpies by 0.06 eV per atom and volumes by 1.6% on average. Its competing phases and elements may have used any of our builds. Put on one zero, their energies agreed within 0.13 meV per atom in nine of ten, but about one magnetic run in fifty ended in another state."}, "notes": ["A learned potential took the relaxation's first steps, and DFT finished it. No distortion of lower symmetry was looked for, except any that an order of spins or orbitals brings, so the crystal may be unstable against one.", "In our tests the cohesive energies of 22 transition metals missed by 0.4 eV per atom on average, and a compound carries its elements' errors in proportion.", "A label such as La1 counts that element's sites, in the structure's order.", "The formation energy is relative to double hcp La, bcc Nb and N₂ molecules.", "Our list of phases has no other structure of this formula, so none was compared.", "Its gap is called direct or indirect in the zone of the magnetic cell, which is twice as large as the crystal's primitive cell and folds its bands.", "r²SCAN can choose the wrong magnetic order, or give one to a crystal that really has none."], "values": {"formation_energy_eV_per_atom": -1.431, "energy_above_hull_meV_per_atom": 65, "cohesive_energy_eV_per_atom": 6.1, "band_gap_eV": 0.06, "gap_is_direct": false, "least_direct_gap_eV": 0.19, "density_g_per_cm3": 6.08, "volume_Å3_per_atom": 19.3, "magnetic_order": "antiferromagnetic", "kind_of_order_is_decided_in_this_method": true, "net_moment_μB_per_formula_unit": 0.0, "dimensions_of_bonding": 3, "is_polar": true, "nearest_neighbours_Å": {"Nb–N": 1.94, "La–N": 2.39}, "neighbours": {"La1": "5 N at 2.39 to 2.85 Å, 2 Nb at 3.41 and 3.76 Å and 4 La (2 at 3.63 and 2 at 3.65 Å) [distorted LaN₅ trigonal bipyramid]", "La2": "5 N at 2.42 to 2.92 Å, 2 Nb at 3.44 and 3.81 Å and 8 La at 3.52 to 4.10 Å [distorted LaN₅ trigonal bipyramid; 1 more Nb at 4.02 Å]", "Nb": "4 N (1 at 1.94, 2 at 1.97 and 1 at 2.00 Å) and 6 La at 3.41 to 3.81 Å", "N1": "1 Nb at 2.00 Å and 4 La (2 at 2.58, 1 at 2.68 and 1 at 2.85 Å)", "N2": "1 Nb at 1.94 Å and 3 La (1 at 2.39 and 2 at 2.42 Å)", "N3": "1 Nb at 1.97 Å and 4 La at 2.48 to 2.92 Å"}, "lowest_mixture_of_other_formulas": [{"formula": "LaN", "space_group": "I4mm", "share_of_atoms": 0.562, "formation_energy_eV_per_atom": -1.531, "structure_is_from": "our own calculations"}, {"formula": "La3Nb2N6", "space_group": "I4/mmm", "share_of_atoms": 0.344, "formation_energy_eV_per_atom": -1.561, "structure_is_from": "the Materials Project"}, {"formula": "Nb2N", "space_group": "P-31m", "share_of_atoms": 0.094, "formation_energy_eV_per_atom": -1.052, "structure_is_from": "the Materials Project"}], "energy_above_that_mixture_meV_per_atom": 65}, "structure": {"cell": {"a": 7.88, "b": 7.14, "c": 5.49}, "sites": [["La", "2a", 0, 0.1576, 0], ["La", "4b", 0.2497, 0.3462, 0.4977], ["Nb", "2a", 0, 0.8355, 0.5421], ["N", "2a", 0, 0.1118, 0.484], ["N", "2a", 0, 0.8333, 0.8951], ["N", "4b", 0.2134, 0.7019, 0.4722]], "relaxed_in": "r²SCAN", "before_relaxation": {"source": "a calculated one from the Alexandria database", "space_group": "Pmn2_1", "cell": {"a": 7.996, "b": 7.103, "c": 5.456}, "sites": [["La", "2a", 0, 0.1556, 0], ["La", "4b", 0.2483, 0.3401, 0.4957], ["Nb", "2a", 0, 0.83, 0.5438], ["N", "2a", 0, 0.1133, 0.491], ["N", "2a", 0, 0.8306, 0.9042], ["N", "4b", 0.218, 0.6948, 0.4932]]}}, "notes_on_the_results": {"notes": ["The hull is built from a list of measured and predicted phases of these elements, in the same method. Most of those were relaxed by a learned potential and then loosely by DFT, which in a few left the potential's cell as it was. Unlike the crystal, the competing phases and elements weren't searched for opposed orders of spins that no one atom holds, which could lower some of them.", "Through its 5 N, each La shares edges with 4 La and 1 Nb, and corners with 6 La (La–N–La 99 to 166°) and 3 Nb. Through its 4 N, Nb shares edges with 3 La, and corners with 9 La.", "The LaN in the mixture lies 12 meV per atom below a measured form, which is in space group Fm-3m (COD 1537959).", "Each spin is spread over several atoms or lies between them. The spin density's absolute value adds up to 1.34 μB per formula unit, and the moments within atomic spheres, without their signs, to 0.21. The state that counts as parallel spins has a net moment of 1.59 μB per formula unit. DFT often gives a metal weak moments that the real one lacks, so this one's may not be real."]}, "run_times": {"relaxation_and_ground_state": ["The learned potential PET-MAD, first guess at the structure, which DFT may not use (16 atoms): 9 s on 4 vCPUs (AMD EPYC).", "r²SCAN single point, 2 runs (16 atoms): 29 s (144 k-points, light settings) and 35 s (36 k-points, spin-polarised) on 4 vCPUs (AMD EPYC).", "r²SCAN single point, 11 runs: from 20 s to 46 s (both of those: 16 atoms, 144 k-points, spin-polarised, light settings) on 16 vCPUs, summing to 5.8 min.", "r²SCAN relaxation, 2 runs (16 atoms, 120 k-points): 29 s (8 steps) and 61 s (spin-polarised, 10 steps) on 16 vCPUs.", "r²SCAN single point, 23 runs (spin-polarised, light settings): from 51 s (16 atoms, 54 k-points) to 5.3 min (32 atoms, 24 k-points) on 4 vCPUs (Intel Xeon), summing to 58 min.", "r²SCAN single point, 2 runs (32 atoms, spin-polarised): 1.8 min (160 k-points) and 5.8 min (192 k-points) on 16 vCPUs (Intel Xeon).", "r²SCAN single point, 4 runs (32 atoms, spin-polarised): from 11 min (150 k-points) to 65 min (192 k-points) on 4 vCPUs (Intel Xeon), summing to 3.0 h.", "r²SCAN relaxation, 3 runs (32 atoms, spin-polarised): from 2.2 min (160 k-points, 2 steps) to 4.1 min (72 k-points, 7 steps) on 16 vCPUs (Intel Xeon), summing to 9.2 min.", "r²SCAN single point with band energies, 2 runs (32 atoms, 160 k-points, spin-polarised): 4.0 min (bands at 21 k-points) and 13 min (bands at 136 k-points) on 16 vCPUs (Intel Xeon).", "Together these used 27 vCPU-hours."]}}